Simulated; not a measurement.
{"formula": "La5Sn2Te2", "space_group": "Cmce", "property": "magnetic moments under pressure", "method": {"name": "r²SCAN+rVV10, from cells of slightly less and more volume with the shape and atoms relaxed, at 0 K", "program": "dft", "known_error": "In our tests of r²SCAN on three strongly magnetic metals, the net moment's fall with pressure was within 12% of the measured one in two of them, but three times too small in YFe₂, and in 29 crystals whose d ln m/d ln V was 1 or more, another meta-GGA found no magnetic order in half, and typically differed by a factor of two in the rest."}, "notes": ["The values leave out spin–orbit coupling."], "caution": "The crystal's structure or ground state is in some doubt; see the notes after the results.", "values": {"log_moment_slope_with_log_volume": 2.63, "hydrostatic_bulk_modulus_GPa": 53.2}, "structure": {"cell": {"a": 16.215, "b": 8.508, "c": 8.534}, "sites": [["La", "4a", 0, 0, 0], ["La", "16g", 0.1344, 0.1714, 0.3315], ["Sn", "8f", 0, 0.1276, 0.6278], ["Te", "8d", 0.203, 0, 0]], "relaxed_in": "r²SCAN+rVV10", "starting_structure": "a calculated one from the Alexandria database"}, "ground_state": {"method": "r²SCAN+rVV10", "program": "dft", "energy_above_hull_meV_per_atom": 31, "magnetic_order": "antiferromagnetic"}, "notes_on_the_results": {"notes": ["With 2% less and more volume (steps of 0.02 in ln V), and the shape and atoms relaxed, in the same magnetic order, the pressure changes by +1.11 and −1.01 GPa, which is a bulk modulus of 53.2 GPa. Each 1% of volume changes a by 0.37%, b by 0.32% and c by 0.32%.", "The integral of the spin density's size, which is 0.17 μB per atom, changes by −5.51% when squeezed and by +5.03% when stretched, so d ln m/d ln V is 2.63.", "The remaining notes are on the crystal's structure and ground state.", "Only some starts reach its moments, and DFT often gives such a metal moments that the real one lacks, so this one's may not be real."]}, "run_times": {"this_property": ["r²SCAN+rVV10 relaxation in a fixed cell, 6 runs (36 atoms, 72 k-points, spin-polarised): from 1.9 min (1 step) to 6.4 min (3 steps) on 16 vCPUs, summing to 30 min."]}}